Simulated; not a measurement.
{"material": "amorphous Zr₀.₈Si₀.₂O₂ on 4H-SiC", "family": "amorphous insulators on GaN and silicon carbide", "design": {"channel": "4H-SiC", "host": "Zr", "guest": "Si", "share": 0.2, "nitrogen": 0}, "what": "one cell of amorphous Zr₀.₈Si₀.₂O₂", "formula": "Zr28O70Si7", "method": "Quenched from the melt with the learned potential PET-MAD, which also gave the vibrations, and relaxed with its cell in r²SCAN (our DFT code). The gap with vibrations is from one snapshot, so its difference from the gap at rest is noisy. A gap is at Γ. It passes over one filled level for every 20 anions, and up to as many empty ones that are spread over fewer than ten atoms. The optical permittivity is from r²SCAN in VASP.", "check_against_measurements": {"summary": "Barriers for holes were compared with 18 photoemission values from three groups, mostly of simple oxides on GaN. A change of insulator within one group's values was 0.63 eV off, against 1.03 eV for predicting no change, but among the metal oxides alone it was hardly better than predicting no change. Barriers for electrons failed the same check (1.6 eV off, no better than no change), and oxynitrides, the interface's own dipole and the other properties are unchecked.", "properties": {"barrier for holes": {"bar": "missed, with an error in a change of 0.63 eV, where 0.5 was allowed and predicting no change gives 1.03", "least_change_taken_as_resolved": "0.65 eV"}}, "failed": {"barrier for electrons": "an error in a change of 1.63 eV, against a bar of 0.50 and 1.60 for predicting no change"}}, "known_limit": "Against 12 measured cases on GaN and SiC, ten of this method's conduction edges were within about 0.8 eV, as often high as low. MgO's was about 3 eV too low, and that of an oxide of Al and Ti 1.5 eV too high. So a change in the barrier for electrons between insulators was no better than predicting none.", "caveats": ["By our own rule, a cell is partly crystallised if its cations' strongest Bragg peak is over half a perfect crystal's. Glassy ones have 0.15 to 0.4 of it, and some lie between.", "The hybrid's gaps of these glasses can miss those of real films by about 2 eV either way. Silica's is 9.9 eV against a measured 8.9 (Afanas'ev and Stesmans, 2000), and MgO's barriers on GaN are 2.3 eV for holes and 0.1 for electrons, against a measured 1.2 and 2.8 (Supardan and colleagues, 2019)."], "quench_ps": 13.8, "partly_crystallised": false, "density_g_cm3": 4.387, "optical_permittivity_zz": 3.693, "gap_ev": {"r2scan": 4.369, "hse06": 5.448, "dielectric_dependent_pbe0": 6.413, "dielectric_dependent_pbe0_with_vibrations": 6.152}, "cations": {"Si": {"anions_around": 4.0, "median_bond_angstrom": 1.624}, "Zr": {"anions_around": 6.143, "median_bond_angstrom": 2.127}}, "largest_force_left_ev_angstrom": 0.024, "structure_from_learned_potential": {"lattice_angstrom": [[11.348, 0.0, 0.0], [0.0, 11.348, 0.0], [0.0, 0.0, 11.348]], "sites_fractional": [["O", 0.9709, 0.7489, 0.5928], ["Si", 0.1512, 0.1959, 0.3108], ["Zr", 0.7075, 0.9939, 0.1991], ["O", 0.2705, 0.0132, 0.0231], ["Zr", 0.5864, 0.5833, 0.4559], ["Zr", 0.159, 0.8389, 0.4007], ["O", 0.0403, 0.5376, 0.0403], ["O", 0.2642, 0.1897, 0.6482], ["O", 0.3809, 0.4034, 0.7549], ["O", 0.6408, 0.7052, 0.5822], ["O", 0.2212, 0.3015, 0.9901], ["O", 0.337, 0.6968, 0.7481], ["O", 0.8649, 0.1053, 0.8117], ["Zr", 0.9302, 0.5965, 0.4723], ["O", 0.0598, 0.2029, 0.4197], ["Zr", 0.8197, 0.7304, 0.0611], ["Si", 0.0912, 0.7399, 0.6653], ["Zr", 0.011, 0.0042, 0.7883], ["Si", 0.4355, 0.7455, 0.2922], ["Zr", 0.2784, 0.5336, 0.673], ["O", 0.1211, 0.8553, 0.745], ["O", 0.1046, 0.6163, 0.7337], ["O", 0.1298, 0.1388, 0.8391], ["O", 0.413, 0.1536, 0.9175], ["O", 0.6083, 0.24, 0.3343], ["Zr", 0.5719, 0.2127, 0.9933], ["Zr", 0.5178, 0.6993, 0.7338], ["O", 0.9841, 0.0312, 0.6175], ["O", 0.2539, 0.4841, 0.508], ["Zr", 0.289, 0.4764, 0.3402], ["O", 0.111, 0.1056, 0.2051], ["O", 0.65, 0.8289, 0.766], ["O", 0.2059, 0.5439, 0.1946], ["O", 0.4684, 0.8416, 0.6159], ["O", 0.6838, 0.2709, 0.6624], ["Zr", 0.7994, 0.7379, 0.6955], ["O", 0.6255, 0.5554, 0.7563], ["Zr", 0.7227, 0.9916, 0.7756], ["Zr", 0.699, 0.5232, 0.914], ["O", 0.0149, 0.0102, 0.9972], ["O", 0.8966, 0.6357, 0.2057], ["O", 0.2784, 0.1581, 0.3585], ["O", 0.1553, 0.4044, 0.7599], ["Zr", 0.7831, 0.264, 0.8075], ["Zr", 0.2608, 0.2683, 0.7983], ["O", 0.2523, 0.9639, 0.5231], ["O", 0.6922, 0.0358, 0.61], ["O", 0.8463, 0.4311, 0.8583], ["O", 0.9984, 0.2635, 0.064], ["Zr", 0.1419, 0.1312, 0.0182], ["O", 0.7914, 0.8557, 0.5422], ["O", 0.991, 0.7808, 0.0542], ["O", 0.6121, 0.4731, 0.2915], ["O", 0.9237, 0.3054, 0.6813], ["O", 0.8737, 0.8802, 0.7862], ["Zr", 0.1224, 0.4022, 0.0944], ["O", 0.0661, 0.675, 0.3709], ["Zr", 0.3503, 0.1264, 0.5115], ["Zr", 0.6311, 0.1819, 0.5022], ["O", 0.4204, 0.6082, 0.3414], ["O", 0.4773, 0.2565, 0.5647], ["O", 0.8211, 0.1817, 0.4729], ["Zr", 0.0686, 0.6669, 0.1746], ["O", 0.0057, 0.9443, 0.3706], ["O", 0.3221, 0.8147, 0.3395], ["O", 0.3377, 0.9762, 0.7966], ["O", 0.8405, 0.8739, 0.1864], ["O", 0.7229, 0.572, 0.0847], ["O", 0.4124, 0.3642, 0.3123], ["O", 0.7062, 0.9938, 0.3743], ["Si", 0.5454, 0.3455, 0.2634], ["Zr", 0.9817, 0.4678, 0.7336], ["Zr", 0.9452, 0.3066, 0.4978], ["O", 0.7683, 0.2379, 0.9973], ["O", 0.5439, 0.3308, 0.122], ["O", 0.8259, 0.3425, 0.1889], ["O", 0.4554, 0.7556, 0.1498], ["O", 0.6167, 0.3588, 0.8673], ["O", 0.4717, 0.9109, 0.9682], ["O", 0.1634, 0.3331, 0.2625], ["O", 0.6411, 0.1209, 0.8509], ["O", 0.8558, 0.5736, 0.649], ["O", 0.025, 0.4657, 0.5567], ["Zr", 0.3029, 0.8687, 0.666], ["Si", 0.5278, 0.7928, 0.0289], ["Si", 0.8612, 0.2348, 0.1054], ["Zr", 0.7833, 0.4996, 0.2494], ["O", 0.5564, 0.783, 0.3631], ["O", 0.5928, 0.084, 0.1093], ["O", 0.6604, 0.8351, 0.0747], ["O", 0.632, 0.4347, 0.522], ["O", 0.7639, 0.6139, 0.401], ["O", 0.1319, 0.8335, 0.217], ["Zr", 0.8793, 0.0038, 0.4843], ["Si", 0.3766, 0.011, 0.9289], ["O", 0.1959, 0.7423, 0.5642], ["O", 0.8027, 0.6724, 0.8863], ["Zr", 0.5496, 0.3967, 0.6761], ["O", 0.5055, 0.0414, 0.4843], ["Zr", 0.0004, 0.9437, 0.1656], ["Zr", 0.6129, 0.8854, 0.5058], ["O", 0.8519, 0.1038, 0.1699], ["O", 0.458, 0.5621, 0.606], ["O", 0.9012, 0.4369, 0.3815], ["O", 0.5374, 0.6874, 0.9314]]}, "structure_after_r2scan": {"lattice_angstrom": [[11.594, -0.126, -0.078], [-0.126, 11.427, -0.018], [-0.078, -0.018, 11.06]], "sites_fractional": [["O", 0.9702, 0.748, 0.5983], ["Si", 0.1521, 0.1969, 0.315], ["Zr", 0.7076, 0.9936, 0.1976], ["O", 0.2718, 0.0244, 0.0251], ["Zr", 0.5858, 0.5842, 0.4528], ["Zr", 0.1581, 0.8404, 0.3996], ["O", 0.0436, 0.5387, 0.0288], ["O", 0.2689, 0.1897, 0.6468], ["O", 0.3818, 0.4015, 0.7546], ["O", 0.6413, 0.7033, 0.5831], ["O", 0.2179, 0.3025, 0.9916], ["O", 0.3377, 0.6935, 0.7457], ["O", 0.8696, 0.1042, 0.8137], ["Zr", 0.9286, 0.5976, 0.4728], ["O", 0.061, 0.2076, 0.4231], ["Zr", 0.8115, 0.7307, 0.0651], ["Si", 0.0903, 0.74, 0.6707], ["Zr", 0.0132, 0.001, 0.7918], ["Si", 0.4313, 0.745, 0.2938], ["Zr", 0.2811, 0.5318, 0.6735], ["O", 0.1232, 0.8555, 0.7513], ["O", 0.1069, 0.617, 0.7391], ["O", 0.1319, 0.1371, 0.8383], ["O", 0.4159, 0.1592, 0.9131], ["O", 0.6054, 0.2429, 0.3352], ["Zr", 0.5767, 0.2129, 0.9873], ["Zr", 0.518, 0.6974, 0.7358], ["O", 0.9833, 0.0282, 0.6174], ["O", 0.2519, 0.4834, 0.5046], ["Zr", 0.2912, 0.4744, 0.3355], ["O", 0.1083, 0.1043, 0.2095], ["O", 0.6532, 0.8293, 0.7633], ["O", 0.1967, 0.545, 0.1974], ["O", 0.4687, 0.8391, 0.6198], ["O", 0.6891, 0.2723, 0.6544], ["Zr", 0.8001, 0.7368, 0.6962], ["O", 0.6214, 0.5551, 0.7646], ["Zr", 0.7286, 0.9888, 0.7819], ["Zr", 0.7114, 0.5124, 0.9109], ["O", 0.0179, 0.0088, 0.9973], ["O", 0.8959, 0.6269, 0.1994], ["O", 0.2772, 0.1593, 0.3619], ["O", 0.1588, 0.405, 0.7585], ["Zr", 0.7896, 0.2594, 0.8014], ["Zr", 0.2615, 0.2708, 0.7989], ["O", 0.2574, 0.9603, 0.5218], ["O", 0.7032, 0.0331, 0.6113], ["O", 0.8538, 0.4271, 0.8596], ["O", 0.9969, 0.2634, 0.0646], ["Zr", 0.1418, 0.1328, 0.0221], ["O", 0.7919, 0.8527, 0.5397], ["O", 0.979, 0.7814, 0.0537], ["O", 0.61, 0.4721, 0.2897], ["O", 0.9288, 0.3054, 0.6818], ["O", 0.8749, 0.8788, 0.7915], ["Zr", 0.1183, 0.4039, 0.0907], ["O", 0.0583, 0.6795, 0.3685], ["Zr", 0.3563, 0.1236, 0.5141], ["Zr", 0.6357, 0.1753, 0.5007], ["O", 0.4222, 0.6056, 0.3345], ["O", 0.4832, 0.2525, 0.5651], ["O", 0.824, 0.1785, 0.4692], ["Zr", 0.0634, 0.6673, 0.1699], ["O", 0.0053, 0.9431, 0.3704], ["O", 0.3164, 0.8035, 0.3417], ["O", 0.336, 0.9782, 0.795], ["O", 0.8369, 0.8733, 0.1911], ["O", 0.7162, 0.5705, 0.0833], ["O", 0.4123, 0.3631, 0.3095], ["O", 0.7018, 0.996, 0.3759], ["Si", 0.5421, 0.3455, 0.2614], ["Zr", 0.988, 0.4699, 0.737], ["Zr", 0.9441, 0.3066, 0.4961], ["O", 0.7713, 0.2379, 0.9937], ["O", 0.5436, 0.3307, 0.1164], ["O", 0.825, 0.3397, 0.1898], ["O", 0.4512, 0.7648, 0.1499], ["O", 0.6237, 0.3541, 0.8605], ["O", 0.47, 0.9275, 0.9756], ["O", 0.1666, 0.3311, 0.2606], ["O", 0.645, 0.1203, 0.8441], ["O", 0.8579, 0.573, 0.6544], ["O", 0.0239, 0.4703, 0.5569], ["Zr", 0.3053, 0.8626, 0.667], ["Si", 0.5214, 0.806, 0.0288], ["Si", 0.8623, 0.2334, 0.1055], ["Zr", 0.7793, 0.4954, 0.2493], ["O", 0.5497, 0.7844, 0.3679], ["O", 0.6012, 0.0885, 0.1076], ["O", 0.6557, 0.8404, 0.0735], ["O", 0.6322, 0.4418, 0.5256], ["O", 0.7633, 0.6129, 0.3986], ["O", 0.1289, 0.8351, 0.2124], ["Zr", 0.878, 0.0014, 0.483], ["Si", 0.3749, 0.0197, 0.9291], ["O", 0.1897, 0.7438, 0.5652], ["O", 0.7993, 0.6721, 0.8877], ["Zr", 0.5499, 0.393, 0.6749], ["O", 0.5092, 0.0377, 0.4919], ["Zr", 0.9961, 0.942, 0.1684], ["Zr", 0.6136, 0.8844, 0.5133], ["O", 0.8531, 0.1021, 0.1686], ["O", 0.4577, 0.5599, 0.6046], ["O", 0.8958, 0.4378, 0.3832], ["O", 0.5206, 0.7067, 0.926]]}, "run_times": ["r²SCAN and HSE06 on the channel's crystal in our DFT code (8 atoms): 8 s on 16 vCPUs (Intel Xeon).", "melt, quench and vibrations of the glass with PET-MAD, 6 runs (105 atoms): 1,976 to 2,163 s each on 4 vCPUs (AMD EPYC).", "r²SCAN relaxation of the glass in our DFT code, 6 runs (105 atoms): 172 to 545 s each on 16 vCPUs (AMD EPYC, Intel Xeon).", "levels of the glass in our DFT code, once with HSE06 and twice with dielectric-dependent PBE0, 6 runs (105 atoms): 219 to 463 s each on 16 vCPUs (AMD EPYC, Intel Xeon).", "melt and quench of the insulator on the channel with PET-MAD, 10 runs (270 atoms): 1,200 to 1,370 s each on 16 vCPUs (AMD EPYC).", "r²SCAN relaxation of the stack in our DFT code, 10 runs (366 atoms): 164 to 608 s each on 16 vCPUs (AMD EPYC, Intel Xeon)."]}